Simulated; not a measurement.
{"formula": "PaAmO4", "space_group": "P4/mmm", "property": "magnetic ground state among collinear orders", "method": {"name": "r²SCAN", "program": "dft", "known_error": "On compounds of Ce, Yb and the actinides in our tests, it told rightly whether a magnet has a net moment or is an antiferromagnet in 29 of 41, and gave moments to 30 of 43 that have no magnetic order."}, "notes": ["The moments are spins alone, and a site's is that within a sphere whose radius is about 0.4 of its atom's shortest bond.", "The values with spin–orbit coupling rest on a further run, with no atom moved and the spins started along c. All the others leave it out.", "Nearly all the compounds of Am from which the hull is built are copies of like elements' compounds, so a missing competing phase is likelier than usual.", "Few compounds of Pa have been made, so a missing competing phase is likelier than usual.", "A partly filled 5f shell has several states in r²SCAN, and a calculation can end in one that is up to 0.1 eV per atom above the lowest, with another gap and another ranking of the magnetic orders. In our tests against measurement, r²SCAN bound trivalent americium too weakly, by about 0.8 eV for each Am atom, and tetravalent by 0.4. So it can make americium divalent where it really isn't.", "The moments on americium are the spins alone, without the orbital moment. In trivalent americium, the usual kind, the orbital moment cancels the spin, so americium may really have no moment.", "r²SCAN puts the filled 5f levels of americium too high and the empty ones too low, so the real gap may be much wider than r²SCAN's, as it was by 1.5 to 2 eV in our tests of three dioxides.", "The ground state's two gaps alone don't show whether spin–orbit coupling has inverted the bands.", "With spin–orbit coupling a gap in r²SCAN is usually too narrow, unless the bands are inverted, so it needn't be nearer the real one than the gap without."], "caution": "Some of these results are doubtful; see the notes after them.", "structure": {"cell": {"a": 3.829, "c": 5.488}, "sites": [["Pa", "1a", 0, 0, 0], ["Am", "1d", 0.5, 0.5, 0.5], ["O", "4i", 0, 0.5, 0.2343]], "relaxed_in": "r²SCAN", "starting_structure": "a guess, made by putting other elements into another crystal's structure, with its cell estimated from like compounds, by learned potentials and a fit to DFT's volumes"}, "values": {"magnetic_order": "antiferromagnetic", "kind_of_order_is_decided_in_this_method": true, "net_moment_μB_per_formula_unit": 0.0, "site_moments_μB": {"Am": [5.42, -5.42]}, "with_spin_orbit": {"sizes_of_spin_moments_μB": {"Am": 5.24}}, "without_it_on_the_same_k_points": {"sizes_of_spin_moments_μB": {"Am": 5.42}}, "list_of_orders": [{"order": "the ground state's order (spins opposed in half of the Am–Am pairs at 3.83 Å and all at 5.49 Å)", "energy_meV_per_magnetic_atom": -5.3}, {"order": "spins opposed in half of the Am–Am pairs at 3.83 Å and none at 5.49 Å", "energy_meV_per_magnetic_atom": -4.8}, {"order": "spins opposed in all of the Am–Am pairs at 3.83 Å and none at 5.49 Å", "energy_meV_per_magnetic_atom": -4.5}, {"order": "spins opposed in all of the Am–Am pairs at 3.83 Å and all at 5.49 Å", "energy_meV_per_magnetic_atom": -4.5}, {"order": "parallel spins", "energy_meV_per_magnetic_atom": 0}]}, "ground_state": {"method": "r²SCAN", "program": "dft", "energy_above_hull_meV_per_atom": 13}, "notes_on_the_results": {"notes": ["By their coarse meshes of k-points, the list's energies can be several meV off.", "The crystal lies 13 meV per atom above another structure of this formula, one built by analogy with a form of NdPaO₄, in space group R-3m.", "Spins are opposed in half of the Am–Am pairs at 3.83 Å and in all at 5.42 Å. The spins form alternating (101) layers, 3.1 Å apart.", "This is the lowest state found from six collinear starts. The list's distances and energies, per Am, are from rougher runs with fewer k-points, on the structure relaxed from parallel spins. With the full k-points, and relaxed only where that promised a gain, this state lies 5.2 meV per Am below parallel spins. Relaxing this order promised next to no gain, so its structure is the one to which the parallel start relaxed. The list leaves out further states, from +0.2 up."]}}